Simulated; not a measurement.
{"formula": "MgPdAu2", "space_group": "I-4m2", "property": "Mössbauer parameters", "of": {"nucleus": "197Au"}, "method": {"name": "r²SCAN", "program": "dft", "known_error": "Those of linear gold(I) were 11 to 38% too small, and those of square-planar gold(III) up to 1.9 mm/s off, most of all where the measured one is near zero."}, "notes": ["Spin–orbit coupling is left out, which can move the gradients at and beside Au. In our tests it moved some heavy elements' by next to nothing, and Bi's in Bi₂Se₃ by over half."], "structure": {"cell": {"a": 4.041, "c": 8.091}, "sites": [["Mg", "2a", 0, 0, 0], ["Pd", "2c", 0, 0.5, 0.25], ["Au", "2b", 0, 0, 0.5], ["Au", "2d", 0, 0.5, 0.75]], "relaxed_in": "r²SCAN", "starting_structure": "a calculated one from the Alexandria database"}, "values": {"sites": {"Au1": {"isomer_shift_mm_per_s": null, "quadrupole_splitting_mm_per_s": -1.66, "Vzz_1e21_V_per_m2": -15.7, "asymmetry": 0, "Vzz_axis": "along c"}, "Au2": {"isomer_shift_mm_per_s": null, "quadrupole_splitting_mm_per_s": 1.35, "Vzz_1e21_V_per_m2": 12.8, "asymmetry": 0, "Vzz_axis": "along c"}}}, "ground_state": {"method": "r²SCAN", "program": "dft", "energy_above_hull_meV_per_atom": 33, "magnetic_order": "none"}, "notes_on_the_results": {"notes": ["The parameters are for atoms at rest. Velocities are for the γ ray of 77.3 keV. The splitting has the sign of eQVzz, for the ground level's tabulated quadrupole moment Q of +547 mb (Stone, IAEA, INDC(NDS)-0833, 2021). A site's number counts its element's sites in the structure's order.", "At Au1 the isomer shift comes out as +2.01 mm/s.", "At Au2 the isomer shift comes out as +1.62 mm/s.", "By Löwdin's projections in the DFT code, Au1's d orbitals hold 9.80 electrons, and dxy + dx²−y² − (dxz + dyz)/2 − dz² is +0.02, with z along the axis of Vzz; Au2's d orbitals hold 9.78 electrons, and dxy + dx²−y² − (dxz + dyz)/2 − dz² is 0.00, with z along the axis of Vzz. These counts move charge from anions to cations, so they compare only between sites with like neighbours, and to about 0.03 electron. A positive imbalance makes Vzz more positive, but uneven p orbitals, which aren't counted, often outweigh it.", "The isomer shift is against a source in Pt, from the density at the nucleus by a straight line that is fitted to the measured shifts of 12 sites. It misses those by nearly a fifth of their range, so the shift isn't given as a value.", "The remaining notes are on the crystal's structure and ground state.", "The crystal lies 33 meV per atom above another structure of this formula, one from Alexandria in space group P4/mmm."]}, "run_times": {"this_property": ["r²SCAN single point with electric field gradients (4 atoms, 16,000 k-points): 4.5 min on 4 vCPUs (Intel Xeon).", "r²SCAN single point with electric field gradients on a coarser k-mesh as a check (4 atoms, 6,400 k-points): 72 s on 4 vCPUs (Intel Xeon).", "r²SCAN single point (4 atoms, 3,200 k-points): 67 s on 4 vCPUs (Intel Xeon).", "Together these used 27 vCPU-minutes."]}}